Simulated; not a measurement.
{"formula": "Nb2V4Co3C3", "space_group": "C2/c", "property": "relaxed structure and formation energy", "method": {"name": "r²SCAN", "program": "dft", "known_error": "On magnetic metals in our tests, it missed measured formation enthalpies by 0.08 eV per atom and volumes by 2% on average. Its competing phases and elements may have used any of our builds. Put on one zero, their energies agreed within 0.13 meV per atom in nine of ten, but about one magnetic run in fifty ended in another state."}, "notes": ["A learned potential took the relaxation's first steps, and DFT finished it. No distortion of lower symmetry was looked for, except any that an order of spins or orbitals brings, so the crystal may be unstable against one.", "The hull is built from a list of measured and predicted phases of these elements, in the same method. Most of those were relaxed by a learned potential and then loosely by DFT, which in a few left the potential's cell as it was.", "In our tests the cohesive energies of 22 transition metals missed by 0.4 eV per atom on average, and a compound carries its elements' errors in proportion.", "The states at the Fermi level are averaged over about 0.1 eV.", "A label such as V1 counts that element's sites, in the structure's order.", "Our list of phases has no other structure of this formula, so none was compared.", "r²SCAN puts the magnetic metals Cr, Fe and Co too low in energy beside many of their compounds, so one that has been made can seem unstable, most of all where that element is among its competing phases. In our tests, the formation energies of CoSb, Co₂P, Zr₂Co, HfCo₂, FeGe, FeSi and Cr₃Si lay about 0.1 to 0.2 eV per atom above measured ones, but those of Pt's alloys with Cr or Fe (CrPt₃, FePt, FePt₃ and Fe₃Pt) lay about as far below.", "r²SCAN can give a metal moments that are too large, or that the real one lacks, and can choose the wrong order."], "values": {"formation_energy_eV_per_atom": -0.393, "energy_above_hull_meV_per_atom": 46, "cohesive_energy_eV_per_atom": 6.11, "band_gap_eV": 0.0, "states_at_fermi_level_per_eV_per_atom": 0.56, "unenhanced_sommerfeld_coefficient_mJ_per_K2_per_mol_of_atoms": 1.32, "density_g_per_cm3": 7.27, "volume_Å3_per_atom": 11.47, "magnetic_order": "ferrimagnetic", "kind_of_order_is_decided_in_this_method": true, "net_moment_μB_per_formula_unit": 2.11, "dimensions_of_bonding": 3, "is_polar": false, "nearest_neighbours_Å": {"V–C": 1.97, "Nb–C": 2.23, "V–Co": 2.49}, "neighbours": {"Nb": "3 C (1 at 2.23, 1 at 2.24 and 1 at 2.25 Å), 8 V at 2.89 to 3.04 Å, 6 Co at 2.99 to 3.06 Å and 2 Nb at 3.25 and 3.39 Å", "V1 and V2": "3 C at 1.97 to 2.02 Å, 3 Co at 2.49 to 2.52 Å, 5 V at 2.71 to 2.96 Å and 4 Nb at 2.89 to 3.04 Å", "Co1 and Co2": "4 V at 2.49 to 2.52 Å, 4 Co at 2.51 to 2.55 Å and 4 Nb at 2.99 to 3.06 Å", "C1 and C2": "4 V at 1.97 to 2.02 Å and 2 Nb at 2.23 to 2.25 Å [CV₄Nb₂ octahedron, angles 85 to 99°]"}, "lowest_mixture_of_other_formulas": [{"formula": "V2C", "space_group": "Pnma", "share_of_atoms": 0.333, "formation_energy_eV_per_atom": -0.572, "structure_is_by_analogy": true}, {"formula": "Nb6C5", "space_group": "P3_112", "share_of_atoms": 0.306, "formation_energy_eV_per_atom": -0.702, "structure_is_by_analogy": true}, {"formula": "VCo", "space_group": "Pm-3m", "share_of_atoms": 0.222, "formation_energy_eV_per_atom": -0.155, "structure_is_from": "the Materials Project"}, {"formula": "Co", "share_of_atoms": 0.139}], "energy_above_that_mixture_meV_per_atom": 46}, "structure": {"cell": {"a": 8.843, "b": 5.022, "c": 12.751, "beta": 103.57}, "sites": [["Nb", "8f", 0.0422, 0.0818, 0.8812], ["V", "8f", 0.1107, 0.4098, 0.0855], ["V", "8f", 0.2236, 0.4184, 0.4144], ["Co", "4e", 0, 0.4194, 0.25], ["Co", "8f", 0.2492, 0.1618, 0.2505], ["C", "4c", 0.25, 0.25, 0], ["C", "8f", 0.0836, 0.2496, 0.5005]], "relaxed_in": "r²SCAN", "before_relaxation": {"source": "a calculated one from the Open Quantum Materials Database", "space_group": "C2/c", "cell": {"a": 8.771, "b": 5.049, "c": 12.669, "beta": 103.46}, "sites": [["Nb", "8f", 0.0424, 0.0833, 0.8789], ["V", "8f", 0.1117, 0.4112, 0.0872], ["V", "8f", 0.2239, 0.4176, 0.4127], ["Co", "4e", 0, 0.4196, 0.25], ["Co", "8f", 0.2474, 0.1627, 0.2499], ["C", "4c", 0.25, 0.25, 0], ["C", "8f", 0.0827, 0.2483, 0.4999]]}}, "notes_on_the_results": {"notes": ["Through its 3 C, Nb shares edges with 1 Nb and 2 V, and corners with 1 Nb (Nb–C–Nb 180°) and 8 V. Through its 3 C, each V shares edges with 1 Nb and 2 V, and corners with 4 Nb and 5 V (V–C–V 93 to 180°). That count leaves out Co.", "The formation energy is relative to bcc Nb, bcc V, ferromagnetic fcc Co (lower in r²SCAN than its usual form) and graphite.", "The V₂C in the mixture lies 9 meV per atom below a measured form, which is in space group Pbcn (COD 1533881)."]}, "run_times": {"relaxation_and_ground_state": ["The learned potential PET-OMat, first guess at the structure, which DFT may not use (24 atoms): 8 s on 4 vCPUs (AMD EPYC).", "r²SCAN single point (24 atoms, 36 k-points, spin-polarised): 47 s on 4 vCPUs (Intel Xeon).", "r²SCAN single point, 25 runs: from 11 s (24 atoms, 120 k-points, light settings) to 3.0 min (24 atoms, 360 k-points, spin-polarised) on 16 vCPUs, summing to 26 min.", "r²SCAN relaxation, 5 runs (24 atoms, 180 k-points, spin-polarised): from 72 s (6 steps) to 5.1 min (5 steps) on 16 vCPUs (Intel Xeon), summing to 11 min.", "r²SCAN single point with band energies (24 atoms, 363 k-points, bands at 265 k-points, spin-polarised): 2.0 min on 16 vCPUs (Intel Xeon).", "Together these used 10 vCPU-hours."]}}